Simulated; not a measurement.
{"formula": "TiRuZn4", "space_group": "F-43m", "property": "refractive index and optical absorption", "method": {"name": "r²SCAN by independent particles, moved to HSE06's gap, without excitons, local fields, phonons or spin–orbit coupling", "program": "dft"}, "notes": ["Optical spectrum by independent particles, in the DFT code with r²SCAN, without excitons, local fields, phonons or spin–orbit coupling. Every transition is moved up by 0.16 eV, which makes the least direct gap 0.26 eV, as in HSE06. That is also its band gap.", "The remaining notes are on the crystal's structure and ground state.", "In an intermetallic compound, boride, carbide or silicide of a transition metal, the gap in r²SCAN can be too wide as well as too narrow."], "caution": "Some of these results are doubtful; see the notes after them.", "structure": {"cell": {"a": 6.878}, "sites": [["Ti", "4a", 0, 0, 0], ["Ru", "4c", 0.25, 0.25, 0.25], ["Zn", "16e", 0.6248, 0.6248, 0.6248]], "relaxed_in": "r²SCAN", "starting_structure": "a calculated one from the Alexandria database"}, "values": {"refractive_index_at_589_nm": null, "onset_of_direct_absorption_at_1_per_μm_eV": null}, "ground_state": {"method": "r²SCAN", "program": "dft", "energy_above_hull_meV_per_atom": 10, "magnetic_order": "none"}, "notes_on_the_results": {"notes": ["The unshifted direct gap is under 0.15 eV. The dipoles grow as one over that gap, and a shift doesn't shrink them, so the absorption near the edge can be far too high. So none of the figures in these notes is given as a value.", "The transition across r²SCAN's least direct gap, at W, is weak: its Kane energy 2|p|²/m is 0.15 eV, as a mean over polarisations. The first one at that point whose mean Kane energy is 1 eV or more lies 1.54 eV higher.", "Averaged over polarisations, absorption reaches 1 per μm (10⁴ cm⁻¹) at 0.27 eV, which is 0.01 eV above the band gap of 0.26 eV, and 10 per μm at 0.79 eV. At 589 nm (2.10 eV) it is 99 per μm.", "Up to 7 eV, the mean ε₂, smoothed by 0.1 eV, has peaks of 51 at 1.9 eV and 14 at 5.6 eV.", "With the ions held, the mean permittivity is 39.05 in the static limit, for a long-wave index of 6.25. At 589 nm the refractive index is 5.36. That photon's energy lies above the direct gap, so the index there is the real part of a complex one, and can change fast with the wavelength. The index doesn't rise from 656 nm to 486, where it is 6.44 and 3.88, so it has no Abbe number.", "Sunlight (AM1.5G) offers 69.0 mA/cm² above the band gap of 0.26 eV, of which a film 500 nm thick on a mirror, with no reflection at its front, absorbs 68.8. With only the radiative loss of a perfect absorber with that gap, the film's efficiency would be 3.6%.", "The shift exceeds the gap that it corrects, so the strength of the absorption near the edge is uncertain."], "on_the_method": {"known_error": "Our tests don't cover a spectrum that fails its checks."}}, "run_times": {"this_property": ["HSE06 single point with band energies, 2 runs (6 atoms, 6×6×6 k-mesh): 14 s (bands at 3 k-points) and 17 s (bands at 2 k-points) on 16 vCPUs.", "r²SCAN single point with independent-particle optics (6 atoms, 7×7×7 k-mesh, 67 bands, k·p interpolation between the k-points): 23 s on 4 vCPUs (AMD EPYC).", "r²SCAN single point with independent-particle optics (6 atoms, 7×7×7 k-mesh, 1 k-point for the optics, 18 empty bands): 9 s on 4 vCPUs (AMD EPYC).", "Together these used 10 vCPU-minutes."]}}